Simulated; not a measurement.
{"formula": "Sr3B6O11(OH)2", "space_group": "P-1", "property": "band gap under pressure", "method": {"name": "r²SCAN, from cells of slightly less and more volume with the shape and atoms relaxed, at 0 K", "program": "dft", "known_error": "In our tests of r²SCAN on nine mostly stiff crystals without moments, the gap's dE/d ln V was on average 1.0 eV from the measured one and its dE/dP 7 meV per GPa, though a soft crystal's error per GPa can be many times that."}, "notes": ["The remaining notes are on the crystal's structure and ground state.", "The gap in r²SCAN is typically 20 to 30% too narrow, by our tests."], "values": {"gap_slope_with_pressure_meV_per_GPa": 73.0, "gap_slope_with_log_volume_eV": -6.42, "least_direct_gap_slope_with_log_volume_eV": -6.42, "hydrostatic_bulk_modulus_GPa": 87.9}, "structure": {"cell": {"a": 6.623, "b": 6.671, "c": 11.392, "alpha": 91.07, "beta": 94.46, "gamma": 93.24}, "sites": [["Sr", "2i", 0.0679, 0.3781, 0.2648], ["Sr", "2i", 0.3214, 0.2367, 0.9724], ["Sr", "2i", 0.3753, 0.7267, 0.4784], ["H", "2i", 0.2536, 0.6574, 0.9048], ["H", "2i", 0.486, 0.3577, 0.7454], ["B", "2i", 0.0531, 0.8541, 0.2766], ["B", "2i", 0.1158, 0.7795, 0.0652], ["B", "2i", 0.1767, 0.2361, 0.5596], ["B", "2i", 0.2646, 0.966, 0.7021], ["B", "2i", 0.3813, 0.979, 0.2016], ["B", "2i", 0.4595, 0.6613, 0.7719], ["O", "2i", 0.0121, 0.2752, 0.6253], ["O", "2i", 0.0114, 0.7287, 0.1639], ["O", "2i", 0.0346, 0.7247, 0.9575], ["O", "2i", 0.0584, 0.97, 0.7313], ["O", "2i", 0.2418, 0.3621, 0.4785], ["O", "2i", 0.2693, 0.8974, 0.2954], ["O", "2i", 0.2835, 0.0628, 0.5835], ["O", "2i", 0.3004, 0.8913, 0.0827], ["O", "2i", 0.3096, 0.7514, 0.6915], ["O", "2i", 0.3673, 0.1988, 0.1952], ["O", "2i", 0.3726, 0.5858, 0.8818], ["O", "2i", 0.4075, 0.0739, 0.7874], ["O", "2i", 0.4597, 0.5171, 0.2851]], "relaxed_in": "r²SCAN", "starting_structure": "a measured one from the Crystallography Open Database"}, "ground_state": {"method": "r²SCAN", "program": "dft", "energy_above_hull_meV_per_atom": 0, "band_gap_eV": 5.74, "magnetic_order": "none"}, "notes_on_the_results": {"notes": ["With 2% less and more volume (steps of 0.02 in ln V), and the shape and atoms relaxed, the pressure changes by +1.84 and −1.68 GPa, which is a bulk modulus of 87.9 GPa. Each 1% of volume changes a by 0.26%, b by 0.36% and c by 0.35%, and the angles too.", "The r²SCAN gap changes by +128 meV when squeezed and by −129 meV when stretched, so dE/d ln V is −6.42 eV and dE/dP is 73.0 meV per GPa.", "The gap stays direct, so the least direct gap has nearly the same slope."]}, "run_times": {"this_property": ["r²SCAN relaxation in a fixed cell, 9 runs (48 atoms, 90 k-points): from 51 s (4 steps) to 1.7 min (7 steps) on 16 vCPUs (AMD EPYC), summing to 12 min.", "r²SCAN single point with band energies, 3 runs (48 atoms, bands at 56 k-points): from 21 s (18 k-points) to 27 s (24 k-points) on 16 vCPUs (AMD EPYC), summing to 73 s.", "Together these used 3.6 vCPU-hours."]}}